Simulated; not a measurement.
{"formula": "K3CuF6", "space_group": "P2_1/c", "property": "Bader charges", "method": {"name": "r²SCAN, with Bader's analysis of the density", "program": "our DFT code", "known_error": "In our tests on over 100 crystals, our DFT code's and VASP's mean charges of an element differed by 0.01 e in the median, and by about 0.3 e at most, in perchlorates, where our DFT code's match a calculation with all the electrons."}, "notes": ["A Bader charge is not an oxidation state: in a salt it's usually smaller, and in an alloy it also counts how the atoms share the space.", "Our own script averages the atoms' charges, and gives any maximum of the density on a bond between two like atoms of a non-metal or metalloid to those atoms.", "The remaining notes are on the crystal's structure and ground state.", "r²SCAN can choose the wrong magnetic order, or give one to a crystal that really has none."], "caution": "The crystal's structure or ground state is in some doubt; see the notes after the results.", "values": {"mean_charges_e": {"K": 0.9, "Cu": 1.75, "F": -0.74}, "mean_basin_volumes_Å3": {"K": 19.3, "Cu": 7.0, "F": 15.8}}, "structure": {"cell": {"a": 6.022, "b": 6.182, "c": 10.437, "beta": 124.78}, "sites": [["K", "2a", 0, 0, 0], ["K", "4e", 0.2633, 0.048, 0.7503], ["Cu", "2d", 0.5, 0, 0.5], ["F", "4e", 0.2054, 0.0303, 0.2888], ["F", "4e", 0.2855, 0.6736, 0.0392], ["F", "4e", 0.3839, 0.248, 0.0507]], "relaxed_in": "r²SCAN", "starting_structure": "a calculated one from the Alexandria database"}, "ground_state": {"method": "r²SCAN", "program": "our DFT code", "energy_above_hull_meV_per_atom": 0, "magnetic_order": "antiferromagnetic", "kind_of_order_is_decided_in_this_method": false}, "notes_on_the_results": {"notes": ["The remaining notes are on the crystal's structure and ground state.", "The magnetic order is undecided, since the lowest states are too close to rank with confidence.", "The gap depends on the order: in r²SCAN and on the same k-points, another state, with a net moment of 2.0 μB per formula unit, has a gap that is 0.13 eV narrower.", "Without a U, the gap in r²SCAN of a compound with moments on an open d shell can be several times too narrow."]}, "run_times": {"this_property": ["Our DFT code, r²SCAN single point with Bader charges (40 atoms, 54 k-points, spin-polarised): 35 s on 16 vCPUs (AMD EPYC)."]}}